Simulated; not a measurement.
{"film": "Ru", "face": "Ru(0001)", "precursor": "Ru(acac)3", "co_reactants": ["N2O"], "abbreviations": {"Hacac": "acetylacetone (enol), C5H8O2", "acac": "acetylacetonate, C5H7O2"}, "about": "A calculated cycle of thermal atomic layer deposition (ALD), in growth on one face of the film itself, so it says nothing of nucleation on another material. Its values are calculated, and use a measurement only where they say so. The precursor and the process may never have been tried, and volatility wasn't calculated. * marks an adsorbed species, (g) a gas and (s) a solid. Formulas show which atoms are joined, and no multiple bonds.", "caveat": "In rev-vdW-DF2's tests of this slab with Cl, CO and an adatom, a finer k-mesh than the energies' moved an energy of adsorption by up to 0.01 eV (0.5%), a wider cell (where the site was the same) by 0.01 eV (0.6%), and more held layers by 0.07 eV (3.3%), where the percentages are of those energies' mean size.", "series": ["Thermal ALD on Ru(0001) with N2O, in which the metal's precursor changes", "Thermal ALD on Ru(0001) from Ru(acac)3, in which the co-reactant changes", "Thermal ALD from Ru(acac)3 and N2O, in which the film or its face changes"], "conditions": "Ru(acac)3 at 10 Pa for 2 s, then N2O at 100 Pa for 10 s, each followed by 5 s in vacuum.", "method": {"slab": "The slab was cut from the crystal at rev-vdW-DF2's lattice (a = 2.711, c = 4.276 Å), and is 6.4 Å thick, with its lowest 50% of atoms held.", "dft": "Plane-wave PAW DFT in our DFT code. Each adsorbed fragment and each step was calculated alone on a slab about 11 to 14 Å wide. Learned potentials proposed poses and paths, and rev-vdW-DF2 gave the structures and the adsorbates' harmonic vibrations. r²SCAN+rVV10, optB88-vdW and RPBE are single points on those. optB88-vdW is close kin to rev-vdW-DF2, so their agreement shows little. RPBE has no dispersion, and can leave a molecule unbound on those structures, which acts as a false barrier to its landing, so its kinetics means little for bulky precursors.", "network": "The steps were listed by rule: the loss of each ligand, the scissions of small fragments, chosen transfers of H and of ligands, and the ways to volatile products. A step outside that list may be faster. A metal complex or silane that any of our cycles doses is taken only in the pose in which it lands, even where a step makes it on the face. Some have a form that is lower by 0.2 to about 2 eV, so such a step can be far too slow. A larger ligand breaks down only by the one or two routes that a rough search with the learned potential PET-MAD found easiest, and takes H in one order. That choice matters: for one Ru precursor, adding other cycles' carbon fragments cut the growth 7 to 600 times, and the precursor's own deposition thousands of times.", "rates": "Harmonic transition-state theory, on the adsorbates' own modes less a saddle's lowest, with those under 50 cm⁻¹ raised to that, and ideal gases with their full entropy. There's no tunnelling, and equivalent paths count once. Diffusion and a molecule's landing in its adsorbed state are assumed to have no barrier. An atom joins or leaves a solid, with no barrier, as a bare adatom. On a flat face a lone one usually lies well above the solid, so the last ligand may leave more easily at a real step or island. A metal atom can also do so with one of the face's O, as at a kink, and in a further run with one halogen. Either can give etching, which may or may not be real. Where DFT's layers of a compound film's own elements, or of Al or Zn, gather into islands, atoms also pass straight between those and the solids, which can speed etching as well as growth, though a step's values are a lone adatom's. Other atoms first have to leave theirs.", "simulation": "Our own mean-field rate equations, with 15 sites a nm² and nothing fitted to measurements, ran from the clean face for up to 100 cycles. Residues can go on building up for thousands, so even a growth that isn't marked as still changing may later fall, or stop. By-products never return, one with a metal, Si or B but no C or H leaves no faster than its vapour pressure in that functional allows (where it isn't also a reactant, and the calculated solids and 100 Pa of O2 can make it up; RPBE's is often many powers of ten above the others', and can give false etching), and the face keeps its structure. In a cycle, residues stay on top and block the face, and a solid that their chemical potentials favour is only noted. The precursor was also run by itself, on the steps that all its cycles on this face share, and once more with its metal's carbides, nitrides, oxides and phosphides free to grow and one atomic layer of the film within reach. Any carbon of its own can also become graphite, with no barrier, in a third such run, and in no other. In those three its own O, and its N except on a nitride, are crowded as its other fragments are. No other solid has a surface of its own, so the model can miss the growth of an oxide that ends a real window. The cycles ended sooner only where they repeated exactly, or were very slow to integrate. Any others are marked as still changing if their deposit varied by over 5% plus 0.005 atoms a nm² in the last 30, unless they swing. A swing's mean can depend on the time steps. Bare foreign adatoms that are under 1e-20 a site name no solid, unless the face also holds islands of them, or bare carbon chains.", "crowding": "A fragment's binding weakens as in DFT's layers of it, or of one with the same two or more atoms other than H, and steeply beyond the densest, which a small cell can make too sharp for a large ligand. Any other, and NH3, is raised by the layer's spreading pressure times its van der Waals footprint, and if it's volatile by at most its binding. Any attraction in DFT's layers is left out, unless single atoms gather into islands. A gas with a calculated vapour pressure counts as volatile above 1e-4 Pa, a sharp switch that can itself start or stop the growth. Only this cycle's own layers lend their curves, so another cycle on this face may crowd the same fragment differently. A molecule that may lie on top of the layer takes almost no room, so one that evaporates slowly can pile up past a layer. A metal complex's saddle is raised as its reactants are, and any other by the mean of its two sides. There are no hydrogen bonds between unlike species, so NH3 and H2O are hindered too much. In 5678 of our rev-vdW-DF2 calculations of a fragment or a saddle in a layer of another, made after this rule was chosen, the mean rise was 0.52 eV, and 0.80 eV by this rule, whose mean error was 0.50 eV (77% of the rises' mean size). 40% of those layers were of O, CO, Cl or F, and 75% on pure metals. A full layer can jam, since a step's products need their whole size in it, which can give a false lack of growth. Growth can be very sensitive to those sizes: making one residue 7% smaller cut one cycle's a hundredfold, and giving fragments that differ only in H their own sizes, in place of one, moved some onsets by over 200 K, in several functionals alike. The model also assumes that H crowds only H, that bare metal atoms crowd only each other, that a co-reactant's own O, N, halogen, Si, B, Al or Zn species crowd only each other (but for O beside a halide or oxide precursor), and that all the rest crowd each other. In DFT's layers those groups do crowd each other. The assumption stands in for a real layer's defects and for reactions on top of it, so the groups' amounts can add up to more than a real face holds. One further run has a single group. Where a layer was calculated in two cells, and its lone fragment binds more strongly in the wider one than in the narrower, that gain is left out, as is any smaller repulsion."}, "checks_against_measurements": ["This model missed our pass mark against published processes (70% of each outcome right, and temperatures within 50 K, better than guessing their median and 75% in order). So did an earlier version, whose cases guided its changes. It ran at its own doses, on flat faces, and is fitted to no case, but wasn't built blind to any. Growth counted, self-limited or not, at any temperature that the paper tried, unless one foreign solid stayed favoured. The figures are rev-vdW-DF2's. Its new cases are too few for a pass. Of 6 processes that grew the metal, it grew it in 3, but all of those are just old cases with one more dose. In 6 that grew an oxide or a nitride, it grew no metal, but nothing else either. For 7 precursors, its temperatures of decomposition were a mean 219 K from the published ones (42% of the absolute temperature; +162 K with its sign), or 120 K (23%; +40 K) if their carbon can become graphite, against 85 K for guessing their median. Many of the published ones are only upper bounds, and one is disputed. On the old cases, which are no test of the changes, it grew the metal in 19 of the 24 that did (RPBE in 4, and rev-vdW-DF2 in 2 if every adsorbate crowds every other), and wrongly in 3 of the 11 that didn't. It was off by 78 K (16%; +58 K) in 18 lowest reported temperatures of growth, against 47 K for guessing, and by 267 K (50%; +255 K) in 8 of decomposition, or 126 K (24%; +37 K) with graphite, against 86 K. Temperatures outside 50 to 650 °C count as those ends, and without graphite 9 of the 15 precursors didn't decompose below 650 °C. Most of the processes that grew the metal burn the ligands of Ru, Rh or Ir, and none confirms the model's growth from a chloride, or of a silicide or an aluminide.", "Against the tabulated enthalpies of 26 whole reactions of 12 precursors (halides, carbonyls and RuO₄), for each molecule of precursor, the mean absolute error was 1.57 eV (47% of the mean size) in rev-vdW-DF2, 1.59 (47%) in r²SCAN+rVV10, 1.94 (57%) in optB88-vdW and 1.76 (52%) in RPBE. Every one was too far uphill in every method, so the methods' spread doesn't show this error. VASP repeated three of them in all but RPBE, and was a further 0.05 to 0.36 eV uphill (2% to 13% of the error). In rev-vdW-DF2, 93 differences between them of over 0.3 eV (5.1 on average) were 15% off, and 95% had the right sign. So rev-vdW-DF2 missed our pass mark (0.5 eV and 15%). For 3 that burn two precursors' ligands, the mean absolute error was 5.53 eV (8.9% of the mean size) in rev-vdW-DF2, 4.46 (7.1%) in r²SCAN+rVV10, 5.67 (9.1%) in optB88-vdW and 4.88 (7.8%) in RPBE. So rev-vdW-DF2 missed our pass mark (the same).", "Against 15 barriers of small molecules on Ru, Rh, Ir and NiAl, derived from measurements (three are those of functionals that match molecular beams, one of them RPBE), the mean absolute error was 0.41 eV (46% of the mean size) in rev-vdW-DF2, 0.50 (55%) in r²SCAN+rVV10, 0.35 (39%) in optB88-vdW and 0.16 (18%) in RPBE. On average rev-vdW-DF2 put the 7 from the gas 0.56 eV (77%) too low, the 5 splittings on the surface 0.29 eV (31%) too low and the 3 recombinations 0.28 eV (22%) too high. In rev-vdW-DF2, 29 differences between them of over 0.2 eV (0.87 on average) were 58% off, and 86% had the right sign. So rev-vdW-DF2 missed our pass mark (0.2 eV and 25%, with differences under 50% off and 85% right in sign). RPBE met it. Trends between faces are barely tested. No measured case had a halogen, a precursor or a large ligand, or was on Mo or a silicide.", "Against 9 binding energies of H, O and small molecules on Ru, Rh and Ir, derived from measurements, the mean absolute error was 0.33 eV (29% of the mean size) in rev-vdW-DF2, 0.49 (43%) in r²SCAN+rVV10, 0.33 (29%) in optB88-vdW and 0.29 (25%) in RPBE. In rev-vdW-DF2, all of them were too strong. RPBE's error is mostly that of NH₃ and two alkanes, which it binds too weakly or not at all. In rev-vdW-DF2, 7 differences between them of over 0.2 eV (0.61 on average) were 25% off, and 100% had the right sign. So rev-vdW-DF2 missed our pass mark (0.2 eV and 25%, with differences under 50% off and 85% right in sign). Trends between faces are barely tested. No measured case had a halogen, a precursor or a large ligand, or was on Mo or a compound."], "this_network": {"fragments": 76, "steps": {"with a saddle": 136, "with no saddle on their lowest proposed path": 3, "with an estimated top": 2}, "layers": 17}, "how_steps_are_given": "Each functional's list is the reaction energy and the barrier (electronic, in eV), and log10 of the rate constant per second at 200, 300 and 400 °C. All are for the bare face, and count from reactants that lie apart, so crowding changes them. A rate is the constant times each reactant's coverage, and a landing's is for one site at its dose's pressure. The bonds and the prefactor are rev-vdW-DF2's, and the prefactor goes with the electronic barrier at 300 °C. The lists of fastest steps rank only scissions, chosen transfers and desorption, and not additions or most other reverse steps, which may be faster.", "cycle": {"simulation": "rev-vdW-DF2's at 350 °C", "outcome": "self-limited growth", "its last cycle's balance for each Ru atom, to two figures, without traces but with side reactions, which an endless supply of gas can make huge": "Ru(acac)3(g) + 18 N2O(g) → Ru(s) + 8.5 CO2(g) + 0.29 HCN(g) + 6.2 CO(g) + 10 H2(g) + 17 N2(g) + 0.29 NO(g)", "route": "One closed route along that cycle's net flows, for one unit of Ru. Others run beside it, so its net reaction needn't be the balance.", "net": {"reaction": "Ru(acac)3(g) + 24 N2O(g) → Ru(s) + 15 CO2(g) + 21/2 H2(g) + 24 N2(g)", "electronic energy, and free energy at 200, 300 and 400 °C with each gas at 1 bar, in eV": {"rev-vdW-DF2": [-52.16, -71.38, -74.73, -78.14], "r²SCAN+rVV10": [-53.59, -72.8, -76.15, -79.56], "optB88-vdW": [-54.27, -73.49, -76.84, -80.25], "RPBE": [-55.82, -75.03, -78.38, -81.79]}, "agreement": "The functionals agree on the sign at 300 °C, where they differ by up to 3.65 eV, or 5% of its mean size.", "by_other_methods": {"about": "Enthalpy at 298 K, partly from measurement. The gases and the solid's free atoms are in each method, in Gaussians, with rev-vdW-DF2's vibrations. The atoms condense by their elements' measured enthalpies of sublimation (CRC Handbook, 2000), and a compound forms from its elements in rev-vdW-DF2. It has no spin–orbit coupling, whose lowering of a heavy atom would put deposition further downhill. No rate or simulation uses it. Against the tabulated enthalpies of 12 reductions of gaseous halides and oxides by H₂, the mean absolute error was 0.46 eV (20% of the mean size) in ωB97M-V, 0.55 (23%) in ωB97M(2) and 0.35 (15%) in CCSD(T). So ωB97M-V missed our pass mark (0.5 eV and 15%). On the 26 reactions by which the slabs' methods were checked, the mean absolute error was 0.72 eV (21% of the mean size) in ωB97M-V, 0.85 (25%) in ωB97M(2) and 0.32 (9.4%) in CCSD(T). On the 3 that burn ligands, the mean absolute error was 1.68 eV (2.7% of the mean size) in ωB97M-V, 1.68 (2.7%) in ωB97M(2) and 0.32 (2.1%) in CCSD(T) (on the 1 that gave a value). No scored case had Rh or Ir.", "enthalpy_at_25_°C_eV": {"ωB97M-V": -70.97, "ωB97M(2)": -70.28}}}, "doses": [{"dose": "Ru(acac)3", "sum": "Ru(acac)3(g) + 6 O* → Ru(s) + 6 CO2(g) + 21/2 H2(g) + 3 C2* + 3 C*", "steps": [{"step": "Ru(acac)3(g) → Ru(acac)3*", "rev-vdW-DF2": [-3.3, 0.0, 3.6, 3.6, 3.5], "r²SCAN+rVV10": [-3.88, 0.0, 3.6, 3.6, 3.5], "optB88-vdW": [-3.23, 0.0, 3.6, 3.6, 3.5], "RPBE": [1.01, 1.01, -16.8, -15.0, -13.7]}, {"step": "Ru(acac)3* → Ru(CH3C(O)CHC(CH2)O)(acac)2* + H*", "rev-vdW-DF2": [-1.77, 0.24, 11.6, 11.9, 12.0], "r²SCAN+rVV10": [-2.25, 0.13, 12.8, 12.8, 12.8], "optB88-vdW": [-1.5, 0.34, 10.5, 10.9, 11.3], "RPBE": [-0.39, 0.28, 11.2, 11.5, 11.7], "bonds_at_the_saddle": "C–H 1.42 Å", "log10_prefactor": 14.0}, {"step": "Ru(CH3C(O)CHC(CH2)O)(acac)2* → Ru(acac)2* + CH3C(O)CHC(CH2)O*", "rev-vdW-DF2": [-0.54, 0.59, 7.0, 8.1, 8.9], "r²SCAN+rVV10": [-0.44, 0.82, 4.5, 6.1, 7.2], "optB88-vdW": [-0.43, 0.57, 7.3, 8.3, 9.1], "RPBE": [-0.67, 0.37, 9.4, 10.1, 10.6], "bonds_at_the_saddle": "Ru–O 2.77 Å", "log10_prefactor": 13.3}, {"step": "Ru(acac)2* → Ru(CH3C(O)CHC(CH2)O)(acac)* + H*", "rev-vdW-DF2": [-0.67, 0.23, 11.9, 12.1, 12.3], "r²SCAN+rVV10": [-0.81, 0.16, 12.7, 12.8, 12.9], "optB88-vdW": [-0.61, 0.32, 11.0, 11.3, 11.6], "RPBE": [-0.55, 0.34, 10.7, 11.1, 11.4], "bonds_at_the_saddle": "C–H 1.40 Å", "log10_prefactor": 14.1}, {"step": "Ru(CH3C(O)CHC(CH2)O)(acac)* → Ru(acac)* + CH3C(O)CHC(CH2)O*", "note": "Its top is the highest of several saddles.", "rev-vdW-DF2": [0.34, 1.27, 0.2, 2.5, 4.1], "r²SCAN+rVV10": [0.42, 1.4, -1.2, 1.3, 3.1], "optB88-vdW": [0.26, 1.33, -0.4, 2.0, 3.7], "RPBE": [-0.86, 1.04, 2.6, 4.5, 5.8], "bonds_at_the_saddle": "Ru–O 2.94 Å", "log10_prefactor": 13.6}, {"step": "Ru(acac)* → Ru(CH3C(O)CHC(CH2)O)* + H*", "rev-vdW-DF2": [-0.72, 0.23, 10.7, 10.9, 11.0], "r²SCAN+rVV10": [-0.91, 0.08, 12.4, 12.2, 12.1], "optB88-vdW": [-0.56, 0.43, 8.6, 9.2, 9.5], "RPBE": [0.11, 1.06, 1.9, 3.6, 4.8], "bonds_at_the_saddle": "C–H 1.39 Å", "log10_prefactor": 12.9}, {"step": "Ru(CH3C(O)CHC(CH2)O)* → Ru* + CH3C(O)CHC(CH2)O*", "rev-vdW-DF2": [-0.05, 0.51, 7.1, 8.0, 8.7], "r²SCAN+rVV10": [-0.1, 0.51, 7.1, 8.0, 8.7], "optB88-vdW": [0.04, 0.51, 7.1, 8.0, 8.7], "RPBE": [0.18, 0.55, 6.7, 7.7, 8.4], "bonds_at_the_saddle": "Ru–O 2.33 Å", "log10_prefactor": 12.5}, {"step": "CH3C(O)CHC(CH2)O* → CH2C(O)CHC(CH2)O* + H*", "times": "3", "rev-vdW-DF2": [-0.6, 0.17, 11.9, 12.1, 12.2], "r²SCAN+rVV10": [-0.65, 0.18, 11.8, 12.0, 12.1], "optB88-vdW": [-0.53, 0.25, 11.0, 11.3, 11.5], "RPBE": [-0.47, 0.27, 10.9, 11.2, 11.4], "bonds_at_the_saddle": "C–H 1.44 Å", "log10_prefactor": 13.5}, {"step": "CH2C(O)CHC(CH2)O* → CH2C(O)CHC(CH)O* + H*", "times": "3", "rev-vdW-DF2": [0.43, 0.96, 4.6, 6.2, 7.2], "r²SCAN+rVV10": [0.42, 0.98, 4.4, 6.0, 7.1], "optB88-vdW": [0.56, 1.09, 3.3, 5.0, 6.3], "RPBE": [0.59, 1.13, 2.9, 4.7, 6.0], "bonds_at_the_saddle": "C–H 1.65 Å", "log10_prefactor": 14.6}, {"step": "CH2C(O)CHC(CH)O* → CH2C(O)CHC(C)O* + H*", "times": "3", "rev-vdW-DF2": [-0.2, 0.45, 9.4, 10.1, 10.6], "r²SCAN+rVV10": [-0.29, 0.41, 9.9, 10.5, 10.9], "optB88-vdW": [-0.16, 0.5, 8.9, 9.7, 10.2], "RPBE": [-0.2, 0.45, 9.4, 10.1, 10.5], "bonds_at_the_saddle": "C–H 1.62 Å", "log10_prefactor": 14.0}, {"step": "CH2C(O)CHC(C)O* → CH2C(CH)O* + CCO*", "times": "3", "rev-vdW-DF2": [0.13, 0.92, 5.1, 6.7, 7.9], "r²SCAN+rVV10": [0.21, 1.06, 3.6, 5.5, 6.9], "optB88-vdW": [0.12, 0.91, 5.2, 6.8, 8.0], "RPBE": [-0.25, 0.66, 7.9, 9.1, 9.9], "bonds_at_the_saddle": "C–C 1.93 Å", "log10_prefactor": 14.9}, {"step": "CH2C(CH)O* → CH2C(C)O* + H*", "times": "3", "rev-vdW-DF2": [-0.27, 0.37, 10.2, 10.7, 11.1], "r²SCAN+rVV10": [-0.33, 0.36, 10.3, 10.8, 11.2], "optB88-vdW": [-0.23, 0.41, 9.7, 10.3, 10.8], "RPBE": [-0.22, 0.41, 9.7, 10.3, 10.8], "bonds_at_the_saddle": "C–H 1.61 Å", "log10_prefactor": 14.0}, {"step": "CH2C(C)O* → CCO* + CH2*", "times": "3", "rev-vdW-DF2": [-0.27, 0.54, 8.8, 9.7, 10.3], "r²SCAN+rVV10": [-0.24, 0.63, 7.9, 9.0, 9.7], "optB88-vdW": [-0.24, 0.61, 8.1, 9.1, 9.8], "RPBE": [-0.49, 0.41, 10.3, 10.9, 11.3], "bonds_at_the_saddle": "C–C 1.91 Å", "log10_prefactor": 14.5}, {"step": "CCO* → CO* + C*", "times": "6", "rev-vdW-DF2": [-0.63, 0.38, 9.0, 9.6, 10.0], "r²SCAN+rVV10": [-0.81, 0.31, 9.7, 10.2, 10.6], "optB88-vdW": [-0.62, 0.43, 8.4, 9.2, 9.7], "RPBE": [-0.59, 0.44, 8.4, 9.1, 9.6], "bonds_at_the_saddle": "C–C 1.76 Å", "log10_prefactor": 13.0}, {"step": "CO* + O* → CO2*", "times": "6", "rev-vdW-DF2": [1.39, 1.67, -4.9, -1.8, 0.4], "r²SCAN+rVV10": [1.45, 1.85, -6.7, -3.3, -0.9], "optB88-vdW": [1.46, 1.68, -5.0, -1.9, 0.3], "RPBE": [1.5, 1.68, -4.9, -1.8, 0.3], "bonds_at_the_saddle": "O–C 1.69 Å", "log10_prefactor": 12.9}, {"step": "CO2* → CO2(g)", "times": "6", "rev-vdW-DF2": [0.5, 0.5, 10.9, 11.8, 12.4], "r²SCAN+rVV10": [0.74, 0.74, 8.3, 9.7, 10.6], "optB88-vdW": [0.45, 0.45, 11.4, 12.2, 12.8], "RPBE": [-0.37, 0.0, 13.0, 13.1, 13.1], "log10_prefactor": 16.2}, {"step": "CH2* → CH* + H*", "times": "3", "rev-vdW-DF2": [-0.59, 0.07, 12.9, 12.9, 13.0], "r²SCAN+rVV10": [-0.65, 0.06, 13.0, 13.0, 13.0], "optB88-vdW": [-0.57, 0.08, 12.7, 12.8, 12.8], "RPBE": [-0.55, 0.07, 12.8, 12.9, 12.9], "bonds_at_the_saddle": "C–H 1.50 Å", "log10_prefactor": 13.5}, {"step": "CH* + C* → CHC*", "times": "3", "rev-vdW-DF2": [0.3, 1.35, -1.4, 1.1, 2.9], "r²SCAN+rVV10": [0.41, 1.48, -2.8, 0.0, 1.9], "optB88-vdW": [0.32, 1.36, -1.5, 1.1, 2.8], "RPBE": [0.26, 1.31, -0.9, 1.5, 3.2], "bonds_at_the_saddle": "C–C 2.12 Å", "log10_prefactor": 13.0}, {"step": "CHC* → C2* + H*", "times": "3", "rev-vdW-DF2": [0.48, 1.31, 0.7, 2.9, 4.5], "r²SCAN+rVV10": [0.42, 1.31, 0.7, 2.9, 4.5], "optB88-vdW": [0.52, 1.35, 0.3, 2.6, 4.2], "RPBE": [0.55, 1.37, 0.0, 2.4, 4.0], "bonds_at_the_saddle": "C–H 1.60 Å", "log10_prefactor": 14.4}, {"step": "2 H* → H2*, with no saddle by assumption", "times": "21/2", "note": "Many starts of H2* fell apart as they relaxed on the learned potential PET-MAD, so the simulation lets it split and rejoin with no saddle, beside any path that has one. DFT didn't test that.", "reaction_energy_eV": {"rev-vdW-DF2": 0.71, "r²SCAN+rVV10": 0.77, "optB88-vdW": 0.67, "RPBE": 0.66}}, {"step": "H2* → H2(g)", "times": "21/2", "rev-vdW-DF2": [0.52, 0.52, 9.1, 9.9, 10.5], "r²SCAN+rVV10": [0.69, 0.69, 7.3, 8.5, 9.3], "optB88-vdW": [0.44, 0.44, 9.9, 10.6, 11.1], "RPBE": [0.28, 0.28, 11.6, 12.0, 12.3], "log10_prefactor": 14.5}, {"step": "Ru* → Ru(s)", "reaction_energy_eV": {"rev-vdW-DF2": -1.34, "r²SCAN+rVV10": -1.37, "optB88-vdW": -1.26, "RPBE": -1.24}}]}, {"dose": "N2O", "sum": "24 N2O(g) + 3 C2* + 3 C* → 9 CO2(g) + 24 N2(g) + 6 O*", "steps": [{"step": "N2O(g) → N2O*", "times": "24", "rev-vdW-DF2": [-1.25, 0.0, 5.1, 5.0, 5.0], "r²SCAN+rVV10": [-1.47, 0.0, 5.1, 5.0, 5.0], "optB88-vdW": [-1.22, 0.0, 5.1, 5.0, 5.0], "RPBE": [-0.2, 0.0, 3.6, 3.3, 3.1]}, {"step": "N2O* → N2* + O*", "times": "24", "rev-vdW-DF2": [-2.83, 0.04, 12.1, 12.2, 12.2], "r²SCAN+rVV10": [-2.99, 0.02, 12.3, 12.3, 12.4], "optB88-vdW": [-2.95, 0.04, 12.1, 12.2, 12.2], "RPBE": [-3.04, 0.08, 11.7, 11.9, 12.0], "bonds_at_the_saddle": "N–O 1.43 Å", "log10_prefactor": 12.6}, {"step": "C2* + O* → CCO*", "times": "3", "rev-vdW-DF2": [0.15, 2.1, -9.1, -5.2, -2.5], "r²SCAN+rVV10": [0.38, 2.34, -11.6, -7.3, -4.2], "optB88-vdW": [0.06, 2.11, -9.2, -5.3, -2.5], "RPBE": [-0.3, 2.02, -8.3, -4.5, -1.9], "bonds_at_the_saddle": "C–O 1.78 Å", "log10_prefactor": 13.3}, {"step": "CCO* → CO* + C*", "times": "3", "values": "as above"}, {"step": "N2* → N2(g)", "times": "24", "rev-vdW-DF2": [0.74, 0.74, 8.0, 9.2, 10.1], "r²SCAN+rVV10": [0.84, 0.84, 7.0, 8.4, 9.3], "optB88-vdW": [0.73, 0.73, 8.1, 9.3, 10.2], "RPBE": [0.31, 0.31, 12.6, 13.0, 13.1], "log10_prefactor": 15.8}, {"step": "C* + O* → CO*", "times": "6", "rev-vdW-DF2": [0.25, 2.28, -10.4, -6.1, -3.2], "r²SCAN+rVV10": [0.44, 2.51, -12.7, -8.1, -4.8], "optB88-vdW": [0.18, 2.3, -10.6, -6.3, -3.3], "RPBE": [-0.21, 2.21, -9.6, -5.5, -2.6], "bonds_at_the_saddle": "C–O 1.77 Å", "log10_prefactor": 13.9}, {"step": "CO* + O* → CO2*", "times": "9", "values": "as above"}, {"step": "CO2* → CO2(g)", "times": "9", "values": "as above"}]}]}, "competing_reactions": {"fastest_steps_of_each_reactant_and_ligand": {"Ru(acac)3*": [{"step": "Ru(acac)3* → Ru(CH3C(O)CHC(CH2)O)(acac)2* + H*", "values": "as above"}, {"step": "Ru(acac)3* → Ru(acac)2* + acac*", "note": "Its top is the highest of several saddles.", "rev-vdW-DF2": [-1.77, 0.41, 8.1, 8.9, 9.5], "r²SCAN+rVV10": [-1.97, 0.45, 7.7, 8.6, 9.2], "optB88-vdW": [-1.48, 0.37, 8.5, 9.3, 9.8], "RPBE": [-0.64, 0.32, 9.1, 9.8, 10.2], "bonds_at_the_saddle": "Ru–O 2.08 Å", "log10_prefactor": 12.5}, {"step": "Ru(acac)3* + H* → Ru(acac)2* + Hacac*", "note": "Its top isn't a converged saddle, but is held where a learned potential's was.", "rev-vdW-DF2": [-1.18, 1.11, 1.6, 3.7, 5.1], "r²SCAN+rVV10": [-1.3, 1.11, 1.7, 3.7, 5.2], "optB88-vdW": [-0.93, 1.08, 1.9, 3.9, 5.3], "RPBE": [-0.16, 0.96, 3.2, 5.0, 6.3], "log10_prefactor": 13.4}, {"step": "Ru(acac)3* → Ru(acac)3(g)", "rev-vdW-DF2": [3.3, 3.3, -12.5, -6.3, -1.9], "r²SCAN+rVV10": [3.88, 3.88, -18.7, -11.4, -6.3], "optB88-vdW": [3.23, 3.23, -11.8, -5.7, -1.4], "RPBE": [-1.01, 0.0, 13.0, 13.1, 13.1], "log10_prefactor": 22.7}], "N2O*": [{"step": "N2O* → NO* + N*", "rev-vdW-DF2": [-2.16, 0.07, 12.2, 12.3, 12.4], "r²SCAN+rVV10": [-2.24, 0.1, 11.9, 12.1, 12.2], "optB88-vdW": [-2.15, 0.07, 12.2, 12.4, 12.4], "RPBE": [-2.19, 0.05, 12.4, 12.5, 12.5], "bonds_at_the_saddle": "N–N 1.62 Å", "log10_prefactor": 12.9}, {"step": "N2O* → N2* + O*", "values": "as above"}, {"step": "N2O* → N2O(g)", "rev-vdW-DF2": [1.25, 1.25, 3.3, 5.6, 7.2], "r²SCAN+rVV10": [1.47, 1.47, 1.0, 3.7, 5.6], "optB88-vdW": [1.22, 1.22, 3.7, 5.9, 7.5], "RPBE": [0.2, 0.2, 13.0, 13.1, 13.1], "log10_prefactor": 16.6}], "acac*": [{"step": "acac* → CH3C(O)CHC(CH2)O* + H*", "rev-vdW-DF2": [-0.54, 0.24, 12.0, 12.2, 12.4], "r²SCAN+rVV10": [-0.72, 0.12, 13.0, 13.1, 13.1], "optB88-vdW": [-0.45, 0.34, 11.0, 11.4, 11.7], "RPBE": [-0.41, 0.34, 11.0, 11.4, 11.7], "bonds_at_the_saddle": "C–H 1.43 Å", "log10_prefactor": 14.4}, {"step": "acac* + O* → CH3C(O)CHC(CH2)O* + OH*", "rev-vdW-DF2": [0.19, 1.3, 1.2, 3.3, 4.8], "r²SCAN+rVV10": [0.09, 1.3, 1.2, 3.3, 4.8], "optB88-vdW": [0.24, 1.4, 0.1, 2.4, 4.0], "RPBE": [0.25, 1.36, 0.6, 2.8, 4.4], "bonds_at_the_saddle": "C–H 1.44 Å, H–O 1.39 Å", "log10_prefactor": 14.8}]}, "the_precursor_alone": {"about": "One dose and purge of the precursor on the clean face at 400 °C, in rev-vdW-DF2's simulation.", "gases_given_off_less_taken_up_per_nm2": {"H2(g)": 8.9, "CO(g)": 5.1, "Ru(acac)3(g)": -0.85}, "left_on_each_nm2": {"C2*": 2.9, "C*": 1.8}, "one_of_its_routes": "Ru(acac)3(g) → Ru(s) + 6 CO(g) + 21/2 H2(g) + 3 C2* + 3 C*", "steps": [{"step": "Ru(acac)3(g) → Ru(acac)3*", "values": "as above"}, {"step": "Ru(acac)3* → Ru(CH3C(O)CHC(CH2)O)(acac)2* + H*", "values": "as above"}, {"step": "Ru(CH3C(O)CHC(CH2)O)(acac)2* → Ru(acac)2* + CH3C(O)CHC(CH2)O*", "values": "as above"}, {"step": "Ru(acac)2* → Ru(CH3C(O)CHC(CH2)O)(acac)* + H*", "values": "as above"}, {"step": "Ru(CH3C(O)CHC(CH2)O)(acac)* → Ru(acac)* + CH3C(O)CHC(CH2)O*", "values": "as above"}, {"step": "Ru(acac)* → Ru(CH3C(O)CHC(CH2)O)* + H*", "values": "as above"}, {"step": "Ru(CH3C(O)CHC(CH2)O)* → Ru* + CH3C(O)CHC(CH2)O*", "values": "as above"}, {"step": "CH3C(O)CHC(CH2)O* → CH2C(O)CHC(CH2)O* + H*", "times": "3", "values": "as above"}, {"step": "CH2C(O)CHC(CH2)O* → CH2C(O)CHC(CH)O* + H*", "times": "3", "values": "as above"}, {"step": "CH2C(O)CHC(CH)O* → CH2C(O)CHC(C)O* + H*", "times": "3", "values": "as above"}, {"step": "CH2C(O)CHC(C)O* → CH2C(CH)O* + CCO*", "times": "3", "values": "as above"}, {"step": "CH2C(CH)O* → CH2C(C)O* + H*", "times": "3", "values": "as above"}, {"step": "CH2C(C)O* → CCO* + CH2*", "times": "3", "values": "as above"}, {"step": "CCO* → CO* + C*", "times": "6", "values": "as above"}, {"step": "CO* → CO(g)", "times": "6", "rev-vdW-DF2": [2.03, 2.03, -5.3, -1.7, 0.8], "r²SCAN+rVV10": [2.22, 2.22, -7.3, -3.4, -0.6], "optB88-vdW": [1.99, 1.99, -4.8, -1.3, 1.1], "RPBE": [1.65, 1.65, -1.2, 1.7, 3.7], "log10_prefactor": 16.2}, {"step": "CH2* → CH* + H*", "times": "3", "values": "as above"}, {"step": "CH* + C* → CHC*", "times": "3", "values": "as above"}, {"step": "CHC* → C2* + H*", "times": "3", "values": "as above"}, {"step": "2 H* → H2*, with no saddle by assumption", "times": "21/2", "values": "as above"}, {"step": "H2* → H2(g)", "times": "21/2", "values": "as above"}, {"step": "Ru* → Ru(s)", "values": "as above"}]}, "by_thermodynamics": {"about": "Each reactant's most favourable overall reaction by itself or with the film, whatever its rate, among the calculated solids and this network's gases, by rev-vdW-DF2's free energy at 300 °C.", "Ru(acac)3": {"reaction": "Ru(acac)3(g) → Ru(s) + 27/4 C(s) + 3 CO2(g) + 21/4 CH4(g)", "electronic energy, and free energy at 200, 300 and 400 °C with each gas at 1 bar, in eV": {"rev-vdW-DF2": [-4.47, -9.47, -10.4, -11.32], "r²SCAN+rVV10": [-4.12, -9.11, -10.05, -10.97], "optB88-vdW": [-4.3, -9.3, -10.24, -11.15], "RPBE": [-5.27, -10.27, -11.2, -12.12]}, "agreement": "The functionals agree on the sign at 300 °C, where they differ by up to 1.15 eV, or 11% of its mean size."}, "N2O": {"reaction": "1/2 Ru(s) + N2O(g) → 1/2 RuO2(s) + N2(g)", "electronic energy, and free energy at 200, 300 and 400 °C with each gas at 1 bar, in eV": {"rev-vdW-DF2": [-2.04, -1.99, -1.97, -1.95], "r²SCAN+rVV10": [-2.28, -2.23, -2.21, -2.2], "optB88-vdW": [-2.26, -2.21, -2.19, -2.17], "RPBE": [-1.65, -1.6, -1.58, -1.56]}, "agreement": "The functionals agree on the sign at 300 °C, where they differ by up to 0.63 eV, or 32% of its mean size."}}, "decomposition_in_the_gas": {"method": "Single points in Gaussian bases in our DFT code, on PBE0-D3(BJ) structures, for the single steps that a search with the learned potential OrbMol-v2 found likeliest. Saddles have transition-state theory's rates, and bonds that break without one a ceiling, from rejoining at every collision. The rates are for 10 Pa of the vapour in 100 Pa of N2, and are forward ones alone, so less is lost where the products rejoin. Surfaces, chains and routes of several steps aren't counted, and can be far faster. Against 5 measured rates of silanes' and aluminium alkyls' eliminations at high pressure, the rates were off by a mean factor of 18.1 in ωB97M-V, 19.8 in PBE0-D3(BJ) and 86.0 in r²SCAN-D4. As free-energy barriers, in ωB97M-V, 8 differences between them of over 0.2 eV (0.68 on average) were 29% off, and 100% had the right sign. So ωB97M-V missed our pass mark (tenfold, with differences under 50% off and 85% right in sign). No transition metal's rate was checked, nor the slowing at low pressure. These rates aren't in the simulation.", "Ru(acac)3": {"fastest_at_400_°C": "Ru(acac)3 → Ru(CH3C(O)CHCO)(acac)2 + CH3", "log10 of a ceiling on the calculated channels' forward rate per second at 200, 300 and 400 °C": {"ωB97M-V": [-11.2, -6.0, -2.2], "PBE0-D3(BJ)": [-10.8, -5.5, -1.7], "r²SCAN-D4": [-7.6, -3.1, 0.1], "ωB97M(2)": [-9.3, -4.5, -1.1]}}, "N2O": {"fastest_at_400_°C": "N2O → N2 + O", "doubts": ["Some of these results are doubtful; see the notes after them."], "log10 of a ceiling on the calculated channels' forward rate per second at 200, 300 and 400 °C": {"ωB97M-V": [-8.2, -5.2, -3.2], "PBE0-D3(BJ)": [-12.3, -8.5, -5.9], "r²SCAN-D4": [-14.2, -10.2, -7.3], "ωB97M(2)": [-8.5, -5.5, -3.4], "CCSD(T)": [-7.4, -4.6, -2.6]}, "notes_on_the_results": {"doubts": ["The fastest channel, N2O → N2 + O, needs a change of spin, so its real rate may be lower by many powers of ten."]}}}}, "simulated_growth": {"about": "Simulated every 25 °C. Growth is the metal's atoms a nm² in the last cycle, and counts from 0.15. It's unlimited, as in chemical vapour deposition, if it's over 30 or if a dose of the precursor by itself still deposits over a quarter as much after 200 to 1,900 s of it, on the shared steps, which lack any traps or routes that this cycle's add. That deposit may then still be changing, by tenfold or more. What one reactant deposits otherwise is named at about that share, and etching is a net loss of the metal. Such rates assume an endless supply of gas. Self-limited growth needn't be saturated, since the cycle may clear the residues that stop a reactant by itself. A window is where growth is self-limited, the metal's share of the deposit is within 9 at.% of the film's, the precursor doesn't go on depositing with its residues, and no foreign solid is named. One is named only if it's favoured at the end of every dose (in unlimited growth, of the precursor's), among the elements and the incomplete set of compounds, nearly all binary, that were calculated. The face also has to hold over one atom a nm² of each of its foreign elements, even if only in whole ligands, so a solid may be favoured within a window too. Of several, the one that gains most for each of its atoms is named, though another may be more stable. Wherever growth passed those tests as self-limited, up to five cycles were also run with the precursor's dose 100 times as long, and likewise with that of any co-reactant with Al or Zn. The precursor's part of a deposit is its metal, and that co-reactant's is all the rest. Unless that part was then under 4.5 atoms a nm², or under 7.5 times the usual growth, whole runs followed with the dose 10 and 100 times as long, and one that swings gives its mean. A rise from one length to the next is steep if each usual dose's length adds over 0.15 atoms a nm², and over a quarter of the usual growth. Growth doesn't count as self-limited where that part passes 45 atoms a nm² (80 for the precursor on a metal, with a co-reactant of Si or B, or with one of Al or Zn where the precursor alone deposits under 0.15) with or after a steep rise, even if it then levels off. Where the hundredfold dose gave under 45, but over 13.5 and over 22.5 times the usual growth, a dose 1,000 times as long was run too, which counts only if its own rise is steep. All those runs start from the clean face, which a longer dose can poison sooner, so a rise can be missed. The amounts are given up to 400 °C, and not for the further runs. All four functionals put every checked deposition from a halide, a carbonyl or RuO4 too far uphill, by about half of its enthalpy's mean size, so a lack of growth, or etching, may be false even where they agree.", "doubt": "The precursor's carbon has no sink in the model's main runs, so any that stays shuts the face, and limits the growth by assumption. A lack of deposition by the precursor alone, or a window's upper end, is therefore no sign that it's stable. In the other limit, if its carbon can also become graphite with no barrier, which may be too easy, the precursor alone first goes on depositing at 175 °C in rev-vdW-DF2. Only bare C atoms and chains become graphite, so any other fragments can jam the face, and delay that by over 100 K. Whether rev-vdW-DF2 has a window rests on which adsorbates are assumed to crowd each other.", "rev-vdW-DF2": {"outcomes": {"50 to 175 °C": "no growth of Ru, with solid C favoured", "200 to 275 °C": "self-limited growth, with solid C favoured", "300 to 575 °C": "self-limited growth", "600 to 650 °C": "etching"}, "°C": [100, 150, 200, 250, 300, 350, 400], "Ru in a cycle": [0.0051, 0.01, 0.24, 1.0, 1.3, 1.4, 1.4], "Ru from the precursor alone, with no sink for its carbon": [0, 0, 0, 0, 0, 0, 0], "Ru from the precursor alone, if its residues can form solids, and its carbon graphite, with no barrier": [0, 0.025, 0.96, 15, 150, 1100, 6000], "C left in broken ligands by its first dose": [9.2, 10, 16, 13, 11, 9.0, 7.7], "at_175_°C_where_the_cycles_give_no_growth": {"left_on_each_nm2": {"O*": 10, "CH*": 9.6, "CHC*": 1.3, "NO*": 0.8}, "most_limiting_step": "CHC* + O* → CHCO*, in the dose and purge of N2O. Its barrier on the bare face is 2.14 eV. Made ten times faster both ways, it raises the growth a few cycles later from 0.056 to 0.14, the most of 25 tried that pile up no residue. Over the last 20 of 200 more cycles the mean growth is 0.14 with that haste, and 0.057 without."}}, "r²SCAN+rVV10": {"outcomes": {"50 to 200 °C": "no growth of Ru, with solid C favoured", "225 to 300 °C": "self-limited growth, with solid C favoured", "325 to 650 °C": "self-limited growth"}, "°C": [100, 150, 200, 250, 300, 350, 400], "Ru in a cycle": [0, 0.0052, 0.04, 0.54, 1.2, 1.6, 1.9], "Ru from the precursor alone, with no sink for its carbon": [0, 0.0057, 0, 0, 0, 0, 0], "Ru from the precursor alone, if its residues can form solids, and its carbon graphite, with no barrier": [0, 0.0072, 0.12, 2.3, 28, 240, 1400], "C left in broken ligands by its first dose": [9.2, 9.1, 10, 15, 12, 12, 11], "at_200_°C_where_the_cycles_give_no_growth": {"left_on_each_nm2": {"O*": 13, "CH*": 8.9, "CHC*": 1.7, "H*": 0.73}, "most_limiting_step": "CHC* + O* → CHCO*, in the dose and purge of N2O. Its barrier on the bare face is 2.37 eV. Made ten times faster both ways, it raises the growth a few cycles later from 0.04 to 0.099, the most of 24 tried that pile up no residue. Over the last 20 of 200 more cycles the mean growth is 0.099 with that haste, and 0.04 without."}}, "optB88-vdW": {"outcomes": {"50 to 175 °C": "no growth of Ru, with solid C favoured", "200 to 275 °C": "self-limited growth, with solid C favoured", "300 to 575 °C": "self-limited growth", "600 to 650 °C": "etching"}, "°C": [100, 150, 200, 250, 300, 350, 400], "Ru in a cycle": [0, 0.015, 0.26, 0.83, 1.1, 1.3, 1.4], "Ru from the precursor alone, with no sink for its carbon": [0, 0.013, 0, 0, 0, 0, 0], "Ru from the precursor alone, if its residues can form solids, and its carbon graphite, with no barrier": [0, 0.043, 1.3, 14, 160, 1000, 5100], "C left in broken ligands by its first dose": [9.1, 9.3, 13, 11, 9.2, 8.0, 7.0], "at_175_°C_where_the_cycles_give_no_growth": {"left_on_each_nm2": {"O*": 9.4, "CH*": 7.5, "CHC*": 1.5, "N*": 0.91}, "most_limiting_step": "CHC* + O* → CHCO*, in the dose and purge of N2O. Its barrier on the bare face is 2.10 eV. Made ten times faster both ways, it raises the growth a few cycles later from 0.071 to 0.18, the most of 21 tried that pile up no residue. Over the last 20 of 200 more cycles the mean growth is 0.17 with that haste, and 0.07 without."}}, "RPBE": {"outcomes": {"50 to 500 °C": "no growth of Ru", "525 to 650 °C": "etching"}, "°C": [100, 150, 200, 250, 300, 350, 400], "Ru in a cycle": [0, 0, 0, 0, 0, 0, -0.013], "Ru from the precursor alone, with no sink for its carbon": [0, 0, 0, 0, 0, 0, 0], "Ru from the precursor alone, if its residues can form solids, and its carbon graphite, with no barrier": [0, 0, 0, 0, 0, 0, 0], "C left in broken ligands by its first dose": [0, 0, 0, 0, 0, 0, 0], "at_400_°C_where_the_cycles_give_no_growth": {"left_on_each_nm2": {"O*": 8.9}}}, "rev-vdW-DF2, if every adsorbate crowds every other": {"50 to 175 °C": "no growth of Ru, with solid C favoured", "200 to 475 °C": "no growth of Ru, with solid RuO2 favoured", "500 °C": "etching, with solid RuO2 favoured", "525 to 650 °C": "etching"}}, "one_simulated_cycle": {"about": "Cycle 7 of rev-vdW-DF2's simulation at 350 °C, on each nm². Only the largest amounts are given.", "doses": [{"dose": "Ru(acac)3", "gases_given_off_less_taken_up": {"H2(g)": 14, "CO(g)": 7.9, "CO2(g)": 5.2, "Ru(acac)3(g)": -1.4, "HCN(g)": 0.4, "H2O(g)": 0.046}, "left_after_its_purge": {"O*": 3.5, "C2*": 2.5, "C*": 1.6, "CHC*": 0.42, "CH*": 0.24}}, {"dose": "N2O", "gases_given_off_less_taken_up": {"N2O(g)": -24, "N2(g)": 24, "CO2(g)": 6.7, "CO(g)": 0.64, "NO(g)": 0.41, "H2(g)": 0.32}, "left_after_its_purge": {"O*": 14, "CN*": 0.4}}]}, "simulated_window_up_to_400_°C": {"rev-vdW-DF2": "300 to 400 °C", "r²SCAN+rVV10": "325 to 400 °C", "optB88-vdW": "300 to 400 °C", "RPBE": "none", "agreement": "The functionals disagree on whether there is one.", "rev-vdW-DF2, if every adsorbate crowds every other": "none", "what the precursor's own deposition leaves of each window if its carbon can also become graphite with no barrier": {"rev-vdW-DF2": "none", "r²SCAN+rVV10": "none", "optB88-vdW": "none"}, "caveat": "Within rev-vdW-DF2's window, a long dose of the precursor by itself favours solid C. It might go on decomposing on that solid, which the model can't show, so a real window may end far lower.", "solids_within_a_cycle": "At 350 °C rev-vdW-DF2 favours solid C after Ru(acac)3, by 0.81 eV an atom; and RuO2 after N2O, by 0.04 eV an atom. The model keeps such atoms on top, for another dose to remove, so a real film may be less pure, or that solid.", "self-limited growth, without the window's other conditions": {"rev-vdW-DF2": "200 to 400 °C", "r²SCAN+rVV10": "225 to 400 °C", "optB88-vdW": "200 to 400 °C", "RPBE": "none"}}}